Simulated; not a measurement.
{"formula": "Rb2SrPuO4", "space_group": "P2/m", "property": "orbital make-up of the electronic states", "method": {"name": "r²SCAN+U (U = 1 eV on Pu), with Löwdin's projections of the states", "program": "dft", "known_error": "We haven't tested it with a U on an f shell, and without a U another choice of orbitals often changes a share by 10 to 60% of itself, and typically moves a centre by 0.1 eV, or by 0.3 for an early metal's d and 0.7 for a metal's p."}, "notes": ["The DFT code projects the states on free atoms' orbitals, made orthogonal by Löwdin's method, and our own script averages over energy, so counts and shares are approximate.", "A shell's centre is the mean energy of the middle 80% of its filled states, over all its element's atoms, and its marks are the means around their 10% and 90% points. Its count includes its share of the bonds, so a formally empty shell has one too.", "What a shell has below the lowest energy that is counted, as in the 2s bands of N, O and F, is left out, so its count can be short.", "Energies are from the valence-band top, and states are counted down to −12 eV, or −17 for Rb 4p. A shell may have gaps between its marks, so its centre is a mean and needn't be a level. Weight in a distant band can pull a mark far out, and the centre too.", "The U lowers the filled states of the shell that it acts on and raises the empty ones, so these figures depend on its size.", "In reality the 5f states of Pu are much changed by spin–orbit coupling and by correlation, which are left out, so their figures are only a rough guide.", "The shares of the highest filled and the lowest empty state are means over any states that are degenerate with them. Those within 0.3 eV can differ, since a flatter band nearby can outweigh that state.", "The rest of the states lies in shells that aren't named, such as most elements' outer s, or in no orbital, as between the atoms. Most metals' empty p shells aren't projected on, so their neighbours' counts and shares take in part of that weight.", "The empty d shell of Sr is projected on for the shares, and not for the counts.", "The d shells of Sr and Pu are wide enough to take in part of the neighbours' states, so their weight in the filled states can be too high.", "These states are calculated without spin–orbit coupling, which would split Rb 4p.", "The remaining notes are on the crystal's structure and ground state.", "With spin–orbit coupling a gap in r²SCAN+U is usually too narrow, so it needn't be nearer the real one than the gap without.", "r²SCAN+U can choose the wrong magnetic order, or give one to a crystal that really has none."], "caution": "The crystal's structure or ground state is in some doubt; see the notes after the results.", "values": {"filled_shells": {"Rb 4p": {"electrons_per_atom": 5.9, "centre_eV": -11.15, "lower_mark_eV": -11.9, "upper_mark_eV": -10.4}, "Pu 6d": {"electrons_per_atom": 1.5, "centre_eV": -2.79, "lower_mark_eV": -4.0, "upper_mark_eV": -1.9}, "Pu 5f": {"electrons_per_atom": 4.8, "centre_eV": -1.03, "lower_mark_eV": -2.5, "upper_mark_eV": -0.1}, "O 2p": {"electrons_per_atom": 5.0, "centre_eV": -2.14, "lower_mark_eV": -3.1, "upper_mark_eV": -1.1}}, "shares_within_0.3_eV_of_the_valence_band_top_percent": {"Pu 5f": 69, "O 2p": 26, "Sr 4d": 1, "the rest": 3}, "shares_within_0.3_eV_of_the_conduction_band_bottom_percent": {"Pu 5f": 80, "O 2p": 12, "Sr 4d": 3, "Pu 6d": 1, "the rest": 5}, "shares_of_the_highest_filled_state_percent": {"Pu 5f": 73, "O 2p": 25, "the rest": 3}, "shares_of_the_lowest_empty_state_percent": {"Pu 5f": 79, "Sr 4d": 9, "O 2p": 9, "the rest": 4}}, "structure": {"cell": {"a": 6.3, "b": 3.632, "c": 6.838, "beta": 108.2}, "sites": [["Rb", "1a", 0, 0, 0], ["Rb", "1e", 0.5, 0.5, 0], ["Sr", "1f", 0, 0.5, 0.5], ["Pu", "1g", 0.5, 0, 0.5], ["O", "2m", 0.2668, 0, 0.6781], ["O", "2n", 0.2946, 0.5, 0.318]], "relaxed_in": "r²SCAN+U (U = 1 eV on Pu)", "starting_structure": "a calculated one from the Alexandria database"}, "ground_state": {"method": "r²SCAN+U", "program": "dft", "energy_above_hull_meV_per_atom": 0, "magnetic_order": "antiferromagnetic"}, "notes_on_the_results": {"notes": ["The highest energy at which Rb 4p holds most of the states is −10.26 eV, and the next band begins 6.60 eV above that.", "The remaining notes are on the crystal's structure and ground state.", "The ground state's moments on plutonium are the spins alone, without the orbital moments that spin–orbit coupling brings. The real moments on plutonium, and their order, may be quite different, or they may vanish.", "The electrons with a U may settle in several states, and this is the lowest that a search found in this cell."]}, "run_times": {"this_property": ["r²SCAN+U single point with density of states, 2 runs (16 atoms, 100 k-points, 900-point k-mesh for the density of states, spin-polarised): 95 s to 1.9 min each on 16 vCPUs (Intel Xeon).", "Of these, the runs added for the analysis of the shells (methods run: r²SCAN+U) used 30 vCPU-minutes.", "Of these, the runs added for the analysis of the band edges (methods run: r²SCAN+U) used 25 vCPU-minutes.", "A calculation may also rest on runs that weren't added for it."]}}